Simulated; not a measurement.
{"formula": "MgSiAs2", "space_group": "I-42d", "property": "point defect", "of": {"defect": "interstitial Si"}, "method": {"name": "HSE06 supercell at one k-point, with the atoms held where r²SCAN left them after a search in PBEsol, and corrected for its size", "program": "VASP 6.6.1, with our DFT code for the band gap and the permittivities, and pydefect 0.10.1 for the correction", "known_error": "This sort of defect wasn't checked systematically, but donors' levels deeper than 0.1 eV were 0.3 eV from measured ones on average, and anion vacancies' 0.5 eV."}, "notes": ["Charges from +4 to 0 were calculated, in a supercell of 48 atoms whose images lie 10.8 Å apart. There, at one k-point, VASP relaxed 20 defect structures with PBEsol, and then, with r²SCAN, the best at each charge that the defect held. A relaxation stops, often at its first step in the second functional, once it is predicted to gain under 4 meV more in the first or 8 meV in the second, and that gain is counted. One that runs out of steps may have up to 50 meV left. The size correction (after Kumagai and Oba) uses a static permittivity of 10.7 to 11.0 by axis.", "Only a few of its possible places were calculated, so a lower one may have been missed. Only the nearest neighbours are listed, so longer bonds may be left out.", "The remaining notes are on the crystal's structure and ground state.", "The gap in r²SCAN is typically 20 to 30% too narrow, by our tests."], "caution": "Some of these results are doubtful; see the notes after them.", "structure": {"cell": {"a": 5.917, "c": 10.686}, "sites": [["Mg", "4a", 0, 0, 0], ["Si", "4b", 0, 0, 0.5], ["As", "8d", 0.2865, 0.25, 0.125]], "relaxed_in": "r²SCAN", "starting_structure": "a calculated one from the Materials Project"}, "values": {"host_band_gap_eV": 1.81, "stable_charges": [2, 0], "further_charges_may_be_stable": true, "transition_levels": [{"charges": "+2/0", "above_valence_band_eV": 0.62, "below_conduction_band_eV": 1.18}]}, "ground_state": {"method": "r²SCAN", "program": "our DFT code", "energy_above_hull_meV_per_atom": 0, "magnetic_order": "none"}, "notes_on_the_results": {"notes": ["VASP then ran HSE06 on four of the defect's structures and on the perfect cell, with the atoms held. Those are the states that were stable in r²SCAN or might become so, and the hybrid hasn't tested any other charge. The valence-band top is the perfect cell's highest level, moved by r²SCAN's step from its k-point to the true top, and the gap of 1.8 eV is HSE06's by our DFT code.", "As the Fermi level rises through the gap, the defect's charge goes from +2 to 0. (+2/0) lies 0.62 eV above the valence-band top and 1.18 eV below the conduction-band bottom. It takes more than one electron at once (negative U), and there the charge +1 lies 0.16 eV higher. No negative state was found to be stable in the gap.", "Counting from the valence-band top, the study from r²SCAN's energies, in the same gap, has (+2/0) at 0.56 eV.", "At a charge of +2, it has 2 Mg at 2.71 to 2.74 Å, 2 Si at 2.71 Å and 6 As at 2.78 to 2.92 Å. At a charge of 0, it has 2 Si at 2.24 to 2.97 Å, 2 As at 2.29 to 2.59 Å and 2 Mg at 2.84 to 2.97 Å, and one As atom has moved 0.8 Å off its site.", "No run was made at a negative charge, since the search stops where PBEsol shows no level of the defect's own for more electrons, so such a state isn't ruled out."]}, "run_times": {"this_property": ["Our DFT code, r²SCAN single point (8 atoms, 75 k-points): 7 s on 4 vCPUs (Intel Xeon).", "Our DFT code, HSE06 single point with band energies (8 atoms, 75 k-points, bands at 3 k-points): 53 s on 16 vCPUs (Intel Xeon).", "Our DFT code, r²SCAN single point with band energies (8 atoms, 5×5×5 k-mesh, bands at 4 k-points): 11 s on 4 vCPUs (Intel Xeon).", "Our DFT code, r²SCAN DFPT Γ-point phonons, permittivity and Born charges with their ground state (8 atoms, 75 k-points, 144-point k-mesh for the field's response in a reduced basis): 3.8 min on 16 vCPUs (Intel Xeon).", "pydefect, finite-size charge corrections, 21 runs: 2 to 3 s each on 4 vCPUs, summing to 51 s.", "Its runs, timed or not, include those on the perfect crystal, and the semilocal search for the defect's structures."]}}